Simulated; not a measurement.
{"film": "amorphous Si₃N₄", "guest": "Rb", "charge": "+1", "method": "Plane-wave PAW DFT in our DFT code, at Γ, in fixed periodic cells with one added atom of the guest. Many starts were proposed by a learned potential, and r²SCAN found every structure here, with a cutoff of 330 eV, coarse grids and a held total spin. Energies are single points at those structures, with a free spin and the program's search for lower electronic states, in r²SCAN, r²SCAN+rVV10 and PBEsol at 570 eV, and in HSE06 and DD-PBE0 at 510 eV. (The cutoffs are smooth, and the program's warnings quote their upper ends, 10% higher.) Another method may prefer another site, spin or path than r²SCAN's. DD-PBE0 is PBE0 with 1/ε∞ of exact exchange, here 0.24. A full shell with a wide gap was tested for a magnetic state only in r²SCAN. There is no spin–orbit coupling, and no thermal or zero-point term. A cell's highest filled and lowest empty Kohn–Sham levels are given where they lie at the guest, shifted for its images, which can put them outside the gap.", "cells": "The film is modelled by 6 periodic cells, with no surface, which were chosen from 32 for a low energy, a wide gap and few dangling bonds. First learned NEP potentials quenched them from the melt at a median rate of about 20 K/ps and a chosen density, with springs against gas molecules, and the learned PET-MAD-S 1.6 annealed those. r²SCAN, in an earlier build of our DFT code, then aged each by keeping whichever of over 100 local disturbances lowered it, and r²SCAN+rVV10 relaxed it to zero stress. This record uses 4 of them.", "check_against_measurements": "This film and charge haven't been checked. In the method's main check, which it missed, singly charged ions' barriers in SiO₂ and As₂Se₃ were about a quarter too low. Six looser comparisons were from 56% too low to 31% too high, and four disputed or doubtful measurements were missed by factors of 2 to 9.", "known_errors": "Cells' barriers scatter by a median 21% of their mean. A missed chain leaves a barrier too high, and a missed site too low. Searched twice as hard from another seed, 11 barriers under 2.8 eV moved by a mean of 7% (37% at worst). Higher ones are usually too high: 11 moved by a mean of 12% (39% at worst), mostly downwards. The RPA, at r²SCAN's structures, differed from 113 full shells' barriers by a mean of 4%, and VASP's r²SCAN from 14 barriers by 1%. In cells four times as large, 9 barriers at charge +1 moved by a mean of 1.4%, and 3 other saddles weren't found again. Real films have rarer and deeper traps, and other defects, than a few small cells do.", "film_alone": {"atoms_in_a_cell": {"N": 64, "Si": 48}, "density_g_per_cm3": 3.08, "r²SCAN_permittivity_at_Γ_as_a_median_of_three_cells": {"static": 8.44, "optical": 4.11}, "gap_at_Γ_eV": {"r²SCAN": 3.44, "r²SCAN+rVV10": 3.4, "PBEsol": 2.91, "HSE06": 4.31, "DD-PBE0": 4.98}, "flaws_summed_over_these_cells": {"N with 4 bonds": 14, "N with 2 bonds": 8, "Si with 5 bonds": 6}}, "definitions": "A cell's barrier is the highest top on the lowest chain of hops found that takes the guest from its lowest site to a site at least 10 Å away, and counts from the lowest site. The search, in r²SCAN, pulled the guest from the low sites in many directions, ran elastic bands between some of them, converged the saddles that mattered, and relaxed to both sides of each. The other methods were run only at the first site and r²SCAN's one or two highest tops, so they can miss their own highest. It's that atom's own barrier, with no field and no other defect. The charge is the whole cell's, and the barrier has no correction for its images. The film's strain energy is that of its atoms as they stand, with the guest taken away, over the untouched film. Its lasting change compares the last site with the first, each emptied and relaxed. Two of the film's atoms count as bonded up to 0.33 Å over their covalent radii's sum, unless both are Si, Ge, B or P and they share two or more N, O or C neighbours. A bond is listed as broken or made only if their distance also changes by over 0.5 Å, and a metal's contacts with metals, Si or Ge aren't listed.", "this_charge's_mean_energy_over_the_stablest_at_mid-gap_eV": {"r²SCAN": 0.0, "HSE06": 0.0}, "methods_spread_percent_of_r²SCAN's": 5, "methods_agree_on_the_cells'_order": true, "by_cell": {"cell 1": {"search": "4 paths that a learned potential proposed, 793 pulls (117 of them drawing together atoms of the film that had lost a bond) and 17 bands met 146 sites and 57 converged saddles, in 26,390 force calls, of which the last 7,591 gained little or nothing.", "r²SCAN": {"lowest_site": {"film's_bonds_changed": {"broken": {"Si–N": 6}, "made": {"Si–N": 9}}, "neighbours_Å": "N 2.72, N 2.87, N 2.88, N 2.92, N 2.94, N 2.98, N 3.04, N 3.08, N 3.27, N 3.48", "guest's_Bader_charge_e": 0.81, "cell's_moment_μB": 0, "film's_strain_energy_eV": -0.18, "atoms_within_3.6_Å_of_the_guest_xyz": "N -1.25 2.10 -1.20; N -1.39 -2.33 -0.94; N 1.01 2.19 1.59; N 0.13 -2.45 1.58; N 2.08 1.81 -1.03; N 2.54 -1.43 0.64; N 0.16 0.72 -2.95; N 1.20 -0.24 2.83; Si 1.60 -1.75 2.11; Si -2.70 1.23 -1.36; Si -0.23 -3.26 0.09; N -3.23 -0.19 -0.50; Si -2.81 -1.84 -0.03; Si 1.61 2.97 0.18; Si 1.74 1.24 -2.65; N -2.58 -1.63 1.68; Si -0.49 2.63 2.40"}, "highest_top": {"distance_from_the_lowest_site_Å": 9.9, "film's_bonds_changed_since_then": {"broken": {"Si–N": 16}, "made": {"Si–N": 11}}, "neighbours_Å": "N 2.60, N 2.65, N 2.69, N 2.75, Si 2.79, Si 2.84, N 2.90, N 2.95, N 2.95, N 3.13", "guest's_Bader_charge_e": 0.77, "cell's_moment_μB": 0, "highest_filled_level": {"over_the_film's_valence_edge_eV": 0.53, "share_on_the_guest": 0.0}, "film's_strain_energy_eV": 5.57, "atoms_within_3.6_Å_of_the_guest_xyz": "N 2.44 0.68 -0.61; N -1.08 -2.26 -0.86; N -1.43 -1.25 1.90; N 1.29 1.87 1.56; Si -2.18 -1.71 0.38; Si 1.74 2.23 -0.19; N 0.16 2.83 -0.62; N 1.31 -1.24 -2.34; N -2.93 -0.07 0.40; Si -0.29 -1.80 -2.36; Si 1.97 0.38 -2.33; N 0.58 1.10 -2.87; Si -0.23 2.15 2.50; Si -2.54 0.04 2.15; N -1.39 -0.85 -3.12; Si 0.47 2.62 -2.35"}, "hops": [{"top_eV": 3.75, "neighbours_at_the_top_Å": "N 2.40, N 2.47, N 2.53, N 3.08, Si 3.23, N 3.31, N 3.35, N 3.40", "next_site_eV": 3.16, "neighbours_there_Å": "N 2.44, N 2.45, N 2.64, N 2.71, N 2.73, N 2.73", "guest_moves_Å": 4.7, "film's_largest_move_Å": 0.3}, {"top_eV": 4.21, "neighbours_at_the_top_Å": "N 2.49, N 2.51, N 2.60, N 2.69, N 2.71, N 2.77, Si 2.77, Si 2.86, N 3.45", "next_site_eV": 2.87, "neighbours_there_Å": "N 2.58, N 2.60, N 2.63, N 2.65, N 2.67, N 2.71, Si 2.78", "guest_moves_Å": 0.6, "film's_largest_move_Å": 1.6, "lesser_sites_passed": 1}, {"top_eV": 4.61, "top_is": "the highest point of a pull or a band, as no saddle converged", "neighbours_at_the_top_Å": "N 2.50, N 2.60, N 2.60, N 2.73, N 2.75, N 2.78, Si 2.80, Si 2.94, N 3.03, N 3.04", "next_site_eV": 3.13, "neighbours_there_Å": "N 2.60, N 2.61, N 2.70, N 2.77, N 2.86, N 2.88, N 2.94, Si 3.02, N 3.02, N 3.05", "guest_moves_Å": 3.5, "film's_largest_move_Å": 2.0, "lesser_sites_passed": 4}, {"top_eV": 5.1, "neighbours_at_the_top_Å": "N 2.49, N 2.56, N 2.61, N 2.67, Si 2.76, N 2.77, N 2.81, Si 2.92, N 2.95, N 3.02", "next_site_eV": 3.05, "neighbours_there_Å": "N 2.59, N 2.62, N 2.69, N 2.75, N 2.85, Si 2.88, N 2.89, N 2.89, Si 3.00, N 3.02, N 3.12", "guest_moves_Å": 3.9, "film's_largest_move_Å": 1.1, "lesser_sites_passed": 2}, {"top_eV": 5.07, "neighbours_at_the_top_Å": "N 2.58, N 2.63, N 2.69, N 2.80, N 2.85, N 2.85, Si 2.86, N 2.90, N 2.94, Si 2.94, N 2.99", "next_site_eV": 4.55, "neighbours_there_Å": "N 2.56, N 2.64, N 2.68, N 2.82, N 2.83, Si 2.84, N 2.87, N 2.89, N 2.90, Si 2.91, N 2.93", "guest_moves_Å": 0.2, "film's_largest_move_Å": 1.3}, {"top_eV": 7.03, "neighbours_at_the_top_Å": "N 2.60, N 2.65, N 2.69, N 2.75, Si 2.79, Si 2.84, N 2.90, N 2.95, N 2.95, N 3.13", "next_site_eV": 5.67, "neighbours_there_Å": "N 2.67, N 2.74, N 2.79, N 2.88, N 2.97, Si 2.98, N 3.03, N 3.25, N 3.26, N 3.28, Si 3.40, N 3.44", "guest_moves_Å": 2.3, "film's_largest_move_Å": 1.5, "lesser_sites_passed": 3}], "film's_bonds_changed_at_the_end": {"broken": {"Si–N": 16}, "made": {"Si–N": 14}}, "lasting_change_in_the_film_eV": 5.02}}, "cell 2": {"search": "4 paths that a learned potential proposed, 219 pulls and 11 bands met 60 sites and 27 converged saddles, in 8,207 force calls, of which the last 4,672 gained little or nothing.", "r²SCAN": {"lowest_site": {"film's_bonds_changed": "none", "neighbours_Å": "N 2.51, N 2.65, N 2.70, N 2.75, N 2.80, N 2.84, Si 2.85, N 2.91, N 2.93, N 3.01, N 3.13", "guest's_Bader_charge_e": 0.76, "cell's_moment_μB": 0, "film's_strain_energy_eV": 0.78, "atoms_within_3.6_Å_of_the_guest_xyz": "N -1.95 0.54 1.48; N -1.19 -1.43 -1.88; N 0.20 1.44 -2.28; N 2.49 0.35 -1.13; N 1.72 -2.02 -0.89; N 1.37 2.49 0.07; Si 2.55 1.22 0.30; N -0.07 -0.99 2.73; Si -1.69 -1.06 2.12; N 2.30 0.24 1.80; Si 0.42 -2.03 -2.07; N -1.76 -2.29 0.86; Si 1.59 0.53 -2.56; Si 0.97 0.39 2.94; N 0.28 1.88 2.48; Si 0.54 2.92 -1.41; Si -3.22 0.61 0.30; Si -2.39 -2.12 -0.78; Si -1.47 1.94 2.45; Si 3.19 -1.18 -1.02"}, "highest_top": {"distance_from_the_lowest_site_Å": 4.4, "film's_bonds_changed_since_then": {"broken": {"Si–N": 6}, "made": {"Si–N": 5}}, "neighbours_Å": "N 2.57, N 2.57, N 2.70, Si 2.73, N 2.74, N 2.76, Si 2.77, Si 2.82, N 2.90, N 2.91, N 3.02, N 3.23", "guest's_Bader_charge_e": 0.76, "cell's_moment_μB": 0, "film's_strain_energy_eV": 6.74, "atoms_within_3.6_Å_of_the_guest_xyz": "N -2.20 0.73 -1.10; N 1.33 0.81 -2.05; N -1.87 -1.08 1.61; Si -0.74 -2.31 1.26; N -1.42 1.95 1.29; N -0.35 -2.71 -0.38; Si 2.54 0.83 -0.75; Si -1.62 0.51 2.25; N 0.71 -1.87 2.10; N 2.82 0.05 0.71; Si -2.00 2.19 -0.39; N -0.05 0.66 2.95; Si 1.29 -0.72 -2.66; Si 0.94 2.47 -1.74; N 2.03 -1.89 -1.64; N 2.14 2.43 -0.47; N -0.68 2.91 -1.46; N -0.22 -1.18 -3.25; Si 1.24 -3.20 -0.84; Si 0.64 -0.79 3.44"}, "hops": [{"top_eV": 5.9, "neighbours_at_the_top_Å": "N 2.42, N 2.54, N 2.55, N 2.58, Si 2.62, N 2.65, Si 2.83, N 2.90, N 3.02, N 3.34", "next_site_eV": 3.64, "neighbours_there_Å": "N 2.57, N 2.60, N 2.70, Si 2.72, N 2.73, Si 2.75, Si 2.78, N 2.81, N 2.83, N 2.84, N 2.92, N 3.27", "guest_moves_Å": 4.3, "film's_largest_move_Å": 2.4, "lesser_sites_passed": 4}, {"top_eV": 6.11, "neighbours_at_the_top_Å": "N 2.57, N 2.57, N 2.70, Si 2.73, N 2.74, N 2.76, Si 2.77, Si 2.82, N 2.90, N 2.91, N 3.02, N 3.23", "next_site_eV": 4.88, "neighbours_there_Å": "N 2.56, N 2.59, N 2.69, Si 2.75, N 2.77, N 2.78, Si 2.79, Si 2.81, N 2.88, N 2.89, N 3.16", "guest_moves_Å": 0.1, "film's_largest_move_Å": 1.5}, {"top_eV": 5.32, "neighbours_at_the_top_Å": "N 2.38, N 2.51, N 2.53, N 2.70, N 2.74, N 2.79", "next_site_eV": 4.81, "neighbours_there_Å": "N 2.54, N 2.55, N 2.58, N 2.59, Si 2.80, N 2.85, N 3.18, N 3.19, N 3.28", "guest_moves_Å": 3.2, "film's_largest_move_Å": 1.0}, {"top_eV": 6.0, "neighbours_at_the_top_Å": "N 2.59, N 2.59, N 2.62, N 2.66, N 2.69, Si 2.81, N 2.89, N 3.17, N 3.29", "next_site_eV": 1.49, "neighbours_there_Å": "N 2.41, N 2.56, N 2.61, N 2.78, N 2.88, N 3.11, N 3.33", "guest_moves_Å": 2.1, "film's_largest_move_Å": 2.3, "lesser_sites_passed": 2}, {"top_eV": 4.0, "neighbours_at_the_top_Å": "N 2.42, N 2.46, N 2.52, N 2.65, Si 2.76, N 2.81, N 2.82, N 2.98", "next_site_eV": 2.68, "neighbours_there_Å": "N 2.34, N 2.41, Si 2.62, N 2.63, N 2.65, N 2.80, N 2.90, N 2.93", "guest_moves_Å": 2.3, "film's_largest_move_Å": 1.6}], "film's_bonds_changed_at_the_end": "none", "lasting_change_in_the_film_eV": 0.0}}, "cell 3": {"search": "4 paths that a learned potential proposed, 184 pulls and 10 bands met 41 sites and 23 converged saddles, in 8,298 force calls, of which the last 4,827 gained little or nothing.", "r²SCAN": {"lowest_site": {"film's_bonds_changed": "none", "neighbours_Å": "N 2.64, N 2.69, N 2.69, N 2.88, N 2.93, N 2.93, Si 3.08, N 3.14, N 3.23, N 3.25, N 3.30", "guest's_Bader_charge_e": 0.78, "cell's_moment_μB": 0, "highest_filled_level": {"over_the_film's_valence_edge_eV": -0.54, "share_on_the_guest": 0.01}, "film's_strain_energy_eV": 0.48, "atoms_within_3.6_Å_of_the_guest_xyz": "N -0.69 -0.87 -2.39; N 1.43 -1.94 1.19; N -0.82 -0.70 2.47; N -2.29 -1.73 -0.30; Si 0.50 0.30 -2.86; N 1.82 0.94 -2.09; N 0.80 2.82 0.09; Si 0.11 0.82 2.92; Si 0.15 -2.14 2.19; Si 2.19 2.01 0.80; N 1.75 1.22 2.31; N -0.90 2.05 2.32; N 3.14 0.75 0.05; N -3.06 0.43 1.00; Si -0.67 3.08 0.96; N -1.96 2.64 -0.19; Si -3.39 -0.56 -0.41; Si -2.59 -0.46 2.41"}, "highest_top": {"distance_from_the_lowest_site_Å": 10.0, "film's_bonds_changed_since_then": {"broken": {"Si–N": 3}, "made": {"Si–N": 3, "Si–Si": 1}}, "neighbours_Å": "N 2.30, N 2.44, N 2.54, N 2.58, Si 2.58, Si 2.66, N 2.67, Si 2.70, N 2.77, Si 2.90", "guest's_Bader_charge_e": 0.69, "cell's_moment_μB": 0, "highest_filled_level": {"over_the_film's_valence_edge_eV": -0.55, "share_on_the_guest": 0.02}, "film's_strain_energy_eV": 4.69, "atoms_within_3.6_Å_of_the_guest_xyz": "N -1.55 0.30 -1.67; N 1.97 0.17 1.42; N 1.25 -2.20 -0.15; N -0.39 2.00 1.57; Si -2.44 -0.62 -0.57; Si 1.64 -1.54 1.41; N 0.76 2.37 -0.96; Si 0.75 0.98 2.40; N -2.53 -0.04 1.12; Si -0.07 -2.54 -1.32; Si 0.35 1.53 -2.44; N -1.75 -2.26 -0.67; Si -0.28 3.01 0.23; N 1.76 0.49 -2.55; N -0.42 -0.06 3.16; Si -2.06 0.17 2.74; N 0.05 -1.85 -2.96; Si 3.45 0.26 0.47"}, "hops": [{"top_eV": 7.98, "neighbours_at_the_top_Å": "N 2.40, N 2.44, N 2.51, N 2.58, Si 2.63, Si 2.66, N 2.68, N 2.85", "next_site_eV": 3.24, "neighbours_there_Å": "N 2.48, N 2.60, N 2.70, N 2.75, Si 2.75, Si 2.76, N 2.77, N 2.78, N 2.79, N 2.91, N 2.92, Si 2.96, Si 3.03, N 3.07", "guest_moves_Å": 6.9, "film's_largest_move_Å": 0.3}, {"top_eV": 4.38, "neighbours_at_the_top_Å": "N 2.48, N 2.60, N 2.69, Si 2.75, Si 2.75, N 2.76, N 2.79, N 2.80, N 2.81, N 2.92, N 2.94, Si 2.99, Si 3.04, N 3.09", "next_site_eV": 3.78, "neighbours_there_Å": "N 2.47, N 2.57, N 2.70, Si 2.73, Si 2.73, N 2.74, N 2.76, N 2.81, N 2.83, N 2.94, N 2.96, Si 2.98, N 3.01, Si 3.04, N 3.13", "guest_moves_Å": 0.1, "film's_largest_move_Å": 1.1}, {"top_eV": 8.29, "neighbours_at_the_top_Å": "N 2.30, N 2.44, N 2.54, N 2.58, Si 2.58, Si 2.66, N 2.67, Si 2.70, N 2.77, Si 2.90", "next_site_eV": 5.43, "neighbours_there_Å": "N 2.59, N 2.63, N 2.66, N 2.74, Si 2.81, N 2.81, N 2.88, Si 2.92, N 3.01, N 3.01, N 3.03, N 3.04", "guest_moves_Å": 3.8, "film's_largest_move_Å": 1.7}], "film's_bonds_changed_at_the_end": {"broken": {"Si–N": 4}, "made": {"Si–N": 5}}, "lasting_change_in_the_film_eV": 2.26}}, "cell 4": {"search": "13 paths that a learned potential proposed, 285 pulls (40 of them drawing together atoms of the film that had lost a bond) and 11 bands met 78 sites and 47 converged saddles, in 12,190 force calls, of which the last 7,317 gained little or nothing.", "r²SCAN": {"lowest_site": {"film's_bonds_changed": {"broken": {"Si–N": 1}, "made": {"Si–N": 1}}, "neighbours_Å": "N 2.63, N 2.80, N 2.80, N 2.92, N 2.99, N 3.01, N 3.12, N 3.13, N 3.30", "guest's_Bader_charge_e": 0.8, "cell's_moment_μB": 0, "highest_filled_level": {"over_the_film's_valence_edge_eV": -0.3, "share_on_the_guest": 0.01}, "film's_strain_energy_eV": 0.52, "atoms_within_3.6_Å_of_the_guest_xyz": "N 1.21 -0.68 2.23; N 1.39 1.83 -1.60; N -2.52 0.96 0.77; N 2.31 -1.78 -0.11; N -0.06 -2.55 -1.56; N -0.28 2.30 1.93; Si 1.64 -2.06 1.46; Si -1.61 2.44 0.85; N -1.96 -0.83 -2.29; N -1.03 2.88 -0.67; Si 1.58 -2.26 -1.60; Si -0.13 2.49 -2.13; N -2.28 -2.39 -0.01; Si -0.77 -3.28 -0.18; N 1.74 -0.99 -2.72; N 0.26 -3.17 1.21; Si 2.38 0.62 -2.42; N 2.96 1.85 0.65"}, "highest_top": {"distance_from_the_lowest_site_Å": 7.8, "film's_bonds_changed_since_then": {"broken": {"Si–N": 4}, "made": {"Si–N": 3}}, "neighbours_Å": "N 2.45, N 2.53, N 2.56, N 2.71, N 2.80, N 2.84, N 3.05", "guest's_Bader_charge_e": 0.75, "cell's_moment_μB": 0, "film's_strain_energy_eV": 5.47, "atoms_within_3.6_Å_of_the_guest_xyz": "N -0.92 -2.11 0.86; N 0.89 1.49 -1.84; N -0.50 2.16 1.28; N 0.73 -2.05 -1.61; N 1.77 0.47 2.11; Si 0.05 -2.81 -0.20; N -1.19 -0.05 -2.58; Si 1.14 2.05 1.68; Si -0.62 1.54 -2.44; N -1.66 0.13 2.56; Si -1.29 -1.53 2.37; Si -1.11 3.03 -0.02; N -1.77 2.31 -1.40; N 2.36 2.20 0.43; Si -0.07 -1.27 -3.00; Si 1.63 2.69 -1.03; Si -2.19 1.68 2.06"}, "hops": [{"top_eV": 3.54, "neighbours_at_the_top_Å": "N 2.43, N 2.47, N 2.49, N 2.71, N 2.87, N 2.89, Si 2.95", "next_site_eV": 0.44, "neighbours_there_Å": "N 2.66, N 2.79, N 2.84, N 2.95, N 2.96, N 3.04, Si 3.05, N 3.09, N 3.09, N 3.14, N 3.34, N 3.35", "guest_moves_Å": 4.7, "film's_largest_move_Å": 0.2}, {"top_eV": 3.71, "neighbours_at_the_top_Å": "N 2.65, N 2.70, N 2.79, N 2.79, N 2.97, N 3.00, Si 3.09, N 3.11, N 3.12, N 3.19, N 3.20, N 3.38", "next_site_eV": 3.2, "neighbours_there_Å": "N 2.68, N 2.69, N 2.80, N 2.82, N 2.97, N 3.01, N 3.08, Si 3.09, N 3.17, N 3.21, N 3.22", "guest_moves_Å": 0.3, "film's_largest_move_Å": 2.0, "lesser_sites_passed": 1}, {"top_eV": 6.49, "neighbours_at_the_top_Å": "N 2.45, N 2.53, N 2.56, N 2.71, N 2.80, N 2.84, N 3.05", "next_site_eV": 3.76, "neighbours_there_Å": "N 2.84, N 2.90, N 2.90, N 2.91, N 2.92, N 2.93, Si 2.98, N 3.07, N 3.09, N 3.10", "guest_moves_Å": 5.9, "film's_largest_move_Å": 0.1}], "film's_bonds_changed_at_the_end": {"broken": {"Si–N": 4}, "made": {"Si–N": 4}}, "lasting_change_in_the_film_eV": 3.19}}}, "doubts": ["Some of these results are doubtful; see the notes after them."], "notes_on_the_results": {"doubts": ["At the lowest site in cell 1, the guest binds to or undoes a flaw of the cell's own (N with 2 bonds, N with 4 bonds, Si with 5 bonds), which may hold some of the charge, and may be rarer in a real film.", "In cell 1 the guest leaves the film damaged, so a lower way probably exists, which may be a collective one.", "In cell 2 the guest leaves the film damaged, so a lower way probably exists, which may be a collective one.", "In the single step over the highest top in cell 2, one of the film's atoms moves 1.5 Å, and the guest only 0.1 Å. That may be what frees the guest, or a lower chain may avoid it.", "At the lowest site in cell 3, the guest binds to or undoes a flaw of the cell's own (N with 2 bonds), which may hold some of the charge, and may be rarer in a real film.", "In cell 3 the guest leaves the film damaged, so a lower way probably exists, which may be a collective one.", "At the lowest site in cell 4, the guest binds to or undoes a flaw of the cell's own (N with 2 bonds), which may hold some of the charge, and may be rarer in a real film.", "In cell 4 the guest leaves the film damaged, so a lower way probably exists, which may be a collective one."]}, "run_times": ["further relaxations at one charge, in r²SCAN at the searches' cutoff, in our DFT code, 4 runs (113 atoms): 415 to 716 s each on 8 vCPUs (AMD EPYC).", "a stretch of the search for hops, in r²SCAN at the searches' cutoff, in our DFT code, 6 runs (113 atoms): 2 to 7,394 s each on 8 vCPUs (AMD EPYC).", "searches for saddles and their ends with a learned potential, and not DFT, 8 runs (113 atoms): 248 to 671 s each on one shared H100.", "saddles from proposed paths, in r²SCAN at the searches' cutoff, in our DFT code, 4 runs (113 atoms): 835 to 4,324 s each on 8 vCPUs (AMD EPYC).", "a stretch of the search for hops, in r²SCAN at the searches' cutoff, in our DFT code, 10 runs (113 atoms): 3,877 to 7,624 s each on 16 vCPUs (Intel Xeon, Intel Xeon 6975P-C).", "bands that could complete a lower chain, in r²SCAN at the searches' cutoff, in our DFT code, 2 runs (113 atoms): 27 to 29 s each on one H100.", "single points in r²SCAN, with the search for lower states, in our DFT code, 14 runs (112 to 113 atoms): 43 to 594 s each on 8 vCPUs (AMD EPYC, AMD EPYC 9755, Intel Xeon).", "single points in r²SCAN, then r²SCAN+rVV10, then PBEsol, with the search for lower states, in our DFT code, 9 runs (113 atoms): 46 to 187 s each on 8 vCPUs (AMD EPYC, AMD EPYC 9755, Intel Xeon).", "single points in HSE06, then DD-PBE0, with the search for lower states, in our DFT code, 3 runs (113 atoms): 14 to 15 s each on one H100.", "relaxations of the film with the guest taken out, in r²SCAN at the searches' cutoff, in our DFT code, 4 runs (112 atoms): 145 to 816 s each on 4 vCPUs (AMD EPYC, Intel Xeon).", "single points in HSE06, then DD-PBE0, with the search for lower states, in our DFT code, 6 runs (113 atoms): 124 to 250 s each on 16 vCPUs (AMD EPYC, AMD EPYC 9755, Intel Xeon)."]}